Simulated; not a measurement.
{"formula": "LaNiAs", "space_group": "I4_1md", "property": "orbital make-up of the electronic states", "method": {"name": "r²SCAN, with Löwdin's projections of the states", "program": "our DFT code", "known_error": "In our tests on 61 crystals, our DFT code and VASP agreed within 0.05 eV on a centre and 1 point on a share nine times in ten, but another choice of orbitals often changes a share by 10 to 60% of itself, and typically moves a centre by 0.1 eV, or by 0.3 for an early metal's d and 0.7 for a metal's p."}, "notes": ["Our DFT code projects the states on free atoms' orbitals, made orthogonal by Löwdin's method, and our own script averages over energy, so counts and shares are approximate.", "A shell's centre is the mean energy of the middle 80% of its filled states, over all its element's atoms, and its marks are the means around their 10% and 90% points. Its count includes its share of the bonds, so a formally empty shell has one too.", "Energies are from the Fermi level, and states are counted down to −12 eV, or −17 for La 5d, As 4s and As 4p. A shell may have gaps between its marks, so its centre is a mean and needn't be a level. Weight in a distant band can pull a mark far out, and the centre too.", "Densities of states are of both spins, and are converged to about 5%, except beside narrow peaks and in dips. Those at the Fermi level are averaged over about 0.1 eV, so beside a steep edge they take in its tail.", "The rest of the states lies in shells that aren't named, such as most elements' outer s, or in no orbital, as between the atoms. Most metals' empty p shells aren't projected on, so their neighbours' counts and shares take in part of that weight.", "The d shell of La is wide enough to take in part of the neighbours' states, so its weight in the filled states and at the Fermi level can be too high.", "The f shell of La is empty in the free atom, so its count is mixed in from other states, and its weight in the filled states and at the Fermi level depends much on the projection."], "caution": "The crystal's structure or ground state is in some doubt; see the notes after the results.", "structure": {"cell": {"a": 4.145, "c": 14.349}, "sites": [["La", "4a", 0, 0, 0], ["Ni", "4a", 0, 0, 0.4134], ["As", "4a", 0, 0, 0.582]], "relaxed_in": "r²SCAN", "starting_structure": "a calculated one from the Alexandria database"}, "values": {"filled_shells": {"La 5d": {"electrons_per_atom": 2.1, "centre_eV": null, "lower_mark_eV": null, "upper_mark_eV": -0.5}, "La 4f": {"electrons_per_atom": 0.2, "centre_eV": -1.8, "lower_mark_eV": -4.8, "upper_mark_eV": -0.4}, "Ni 3d": {"electrons_per_atom": 8.9, "centre_eV": -1.73, "lower_mark_eV": -3.2, "upper_mark_eV": -0.8}, "As 4s": {"electrons_per_atom": 1.5, "centre_eV": -11.18, "lower_mark_eV": -11.5, "upper_mark_eV": -9.5}, "As 4p": {"electrons_per_atom": 3.8, "centre_eV": -3.37, "lower_mark_eV": -5.0, "upper_mark_eV": -0.9}}, "states_at_the_fermi_level_per_eV_per_atom": 0.51, "mean_states_per_eV_per_atom_in_ranges_from_the_fermi_level": {"−1.5 to 0 eV": 0.98, "−0.3 to 0 eV": 0.44, "0 to 0.3 eV": 0.49, "0 to 1.5 eV": 0.45}, "shares_at_the_fermi_level_percent": {"La 5d": 43, "Ni 3d": 25, "As 4p": 14, "La 4f": 4, "the rest": 14}, "states_at_the_fermi_level_per_eV_per_atom_of_its_element": {"La 5d": 0.66, "La 4f": 0.067, "Ni 3d": 0.38, "As 4s": 0.006, "As 4p": 0.21}}, "ground_state": {"method": "r²SCAN", "program": "our DFT code", "energy_above_hull_meV_per_atom": 58, "magnetic_order": "none"}, "notes_on_the_results": {"notes": ["Part of La 5d lies far down, among the s bands, which pull its lower mark down to −8.2 eV, and can pull its centre too, which comes out at −2.70 eV, so neither is given as a value.", "Within 1.5 eV of the Fermi level the density of states, per eV and atom and averaged over about 0.1 eV, is highest (2.37) at the lower end of that range. Within 1.5 eV of the Fermi level it is lowest (0.12) at +1.40 eV.", "The remaining notes are on the crystal's structure and ground state.", "Another structure of this formula, one built by analogy with a form of LaPdAs, in space group P6_3/mmc, lies 11 meV per atom below the crystal."]}, "run_times": {"this_property": ["Our DFT code, r²SCAN single point with density of states (6 atoms, 9×9×9 k-mesh, 17×17×17 k-mesh for the density of states): 32 s on 16 vCPUs (AMD EPYC)."]}}